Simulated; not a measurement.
{"series": "SiH3SiH2* → SiH3* + SiH2* on CsCl-type RuSi(110)", "what_changes": "the layer that covers the face", "about": "These values are gathered from the members' own records, and the series may have further members that aren't given here. A pair of members is compared in the methods that have both. The methods disagree on it if two put it in opposite orders, each by more than any stated margin, and it's otherwise too close to tell if one is within that margin. Signs are counted likewise. A percentage is null where the mean size is within the margin. Agreement between methods doesn't show that they're right.", "quantities": [{"quantity": "the top above the reactants, in eV", "methods_and_checks": ["Plane-wave PAW DFT. rev-vdW-DF2 made the structures and vibrations, from starts that learned potentials proposed, and r²SCAN+rVV10, optB88-vdW and RPBE are single points on those structures. optB88-vdW is close kin to rev-vdW-DF2, so their agreement shows little. RPBE has no dispersion, so it binds large fragments too weakly, to the slab and to each other. A star marks what is adsorbed. Energies are electronic, with no zero-point energy unless they say so. PET-MAD ran with D3 dispersion. A covered cell keeps its whole layer, and no barrier to getting through that is counted. Against 15 barriers of small molecules on Ru, Rh, Ir and NiAl, derived from measurements (three are those of functionals that match molecular beams, one of them RPBE), the mean absolute error was 0.41 eV (46% of the mean size) in rev-vdW-DF2, 0.50 (55%) in r²SCAN+rVV10, 0.35 (39%) in optB88-vdW and 0.16 (18%) in RPBE. On average rev-vdW-DF2 put the 7 from the gas 0.56 eV (77%) too low, the 5 splittings on the surface 0.29 eV (31%) too low and the 3 recombinations 0.28 eV (22%) too high. In rev-vdW-DF2, 29 differences between them of over 0.2 eV (0.87 on average) were 58% off, and 86% had the right sign. So rev-vdW-DF2 missed our pass mark (0.2 eV and 25%, with differences under 50% off and 85% right in sign). RPBE met it. Trends between faces are barely tested. No measured case had a halogen, a precursor or a large ligand, or was on Mo or a silicide. That check is of clean faces. Among spectators only two values were checked, water's binding among O on Ru and CO's barrier to burning among O on Rh (with 0.44 of a layer, against the measured 0.5), and the mean absolute error was 0.18 eV (20% of the mean size) in rev-vdW-DF2, 0.33 (37%) in r²SCAN+rVV10, 0.18 (21%) in optB88-vdW and 0.27 (30%) in RPBE. These are too few for a pass."], "members": [{"member": "none", "note": "The Si–Si distance is already 2.95 Å in the minimum before this saddle, which is past what counts as a bond. ", "rev-vdW-DF2": 0.89, "r²SCAN+rVV10": 0.99, "optB88-vdW": 0.84, "RPBE": 0.9}, {"member": "Si*, 8 in the cell, or 8.2 a nm²", "note": "Its own record lists doubts.", "rev-vdW-DF2": 0.14, "r²SCAN+rVV10": 0.24, "optB88-vdW": 0.37, "RPBE": 0.57}], "agreement": {"margin": 0.05, "all methods but RPBE": {"on_each_member's_sign": {"agree": 2, "disagree": 0}, "on_each_pair's_order": {"agree": 1, "disagree": 0}}, "all methods": {"on_each_member's_sign": {"agree": 2, "disagree": 0}, "on_each_pair's_order": {"agree": 1, "disagree": 0}}, "r²SCAN+rVV10 against rev-vdW-DF2": {"on_each_member's_sign": {"agree": 2, "disagree": 0}, "on_each_pair's_order": {"agree": 1, "disagree": 0}, "mean_difference": 0.1, "mean_absolute_difference_as_percent_of_the_mean_size": 19.4, "mean_absolute_difference_in_changes_between_members_as_percent_of_their_mean_size": 0.0}, "optB88-vdW against rev-vdW-DF2": {"on_each_member's_sign": {"agree": 2, "disagree": 0}, "on_each_pair's_order": {"agree": 1, "disagree": 0}, "mean_difference": 0.09, "mean_absolute_difference_as_percent_of_the_mean_size": 27.2, "mean_absolute_difference_in_changes_between_members_as_percent_of_their_mean_size": 37.3}, "RPBE against rev-vdW-DF2": {"on_each_member's_sign": {"agree": 2, "disagree": 0}, "on_each_pair's_order": {"agree": 1, "disagree": 0}, "mean_difference": 0.22, "mean_absolute_difference_as_percent_of_the_mean_size": 42.7, "mean_absolute_difference_in_changes_between_members_as_percent_of_their_mean_size": 56.0}}}]}